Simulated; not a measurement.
{"material": "amorphous Zn₀.₇Ti₀.₃O₁.₁₁N₀.₁₂ on monolayer MoTe₂", "family": "amorphous insulators on monolayer channels", "design": {"channel": "MoTe2", "host": "Zn", "guest": "Ti", "share": 0.3, "nitrogen": 0.1}, "what": "one periodic stack of amorphous Zn₀.₇Ti₀.₃O₁.₁₁N₀.₁₂ and monolayer MoTe₂, with two interfaces", "formula": "Mo12Ti23Zn54H8N10O89Te24", "method": "A stack is periodic, with one perfect trigonal prismatic sheet of 12 formula units between the two faces of a film of the insulator. The film was melted and quenched alone by the learned potential PET-MAD, with every mass set to 25 u, and four hydrogens on each face, which extra anions balance (two H₂O in an oxide). Restraints kept it within 21 Å, the anions apart, and each hydrogen on an anion near its face. That potential, with D3's dispersion, laid the sheet on the film and set the stack's height. Then r²SCAN+rVV10 relaxed its atoms for up to about eight steps at Γ, and r²SCAN at one other k-point lined up the sheet and the film's middle by the potentials at their atoms. The insulator's edges are medians over 6 cells of the glass alone, which PET-MAD quenched and r²SCAN relaxed. They are from PBE0 with 1/ε∞ of exact exchange, in one snapshot of PET-MAD's zero-point and 300 K vibrations. The sheet is cut from the 2H crystal, as r²SCAN+rVV10 relaxes that. Its edges are the free sheet's in HSE06, each moved as spin–orbit coupling moves r²SCAN's. The code is our DFT code, but for the crystal, the spin–orbit shifts and the glass's ε∞, which are VASP's.", "check_against_measurements": {"summary": "This method failed its check, against 20 barriers for holes by photoemission on MoS₂ and WS₂ of one or more layers. A change of insulator was 1.31 eV off (root mean square), where 0.5 was allowed and predicting no change gives 1.28. The values were 1.0 eV off, and the worst, one each of TiO₂ and ZnO, 2.5 eV. Three changes of channel on silica were 0.95 eV off, against 0.57. Six conduction edges by internal photoemission were from 0.4 eV too low to 1.4 eV too high. These figures are from before hydrogen was tethered to the anions in the melt. The channel's gap, which the barrier for electrons subtracts, is unchecked, as are the density, the permittivity and the bonds.", "properties": {}}, "caveats": ["The barriers rest on the dipoles of the film's faces, which the potential and the assumed amount of hydrogen set, and the standard errors leave that out. The potential feels no long-range field, and nothing keeps a film unpolarised. So a stack's barriers are for the film's middle, between faces whose own can differ by 2 eV. An insulator that is grown on a sheet may meet it quite differently, and its screening of the sheet's gap isn't included.", "A stack has a gap if r²SCAN gives it over 0.3 eV at its one k-point. The others are averaged in, and the mean is unsound if they are the majority.", "By our own rule, a cell is partly crystallised if its cations' strongest Bragg peak is over half a perfect crystal's. Glassy ones have 0.15 to 0.4 of it, and some lie between.", "The hybrid's gaps of these glasses can miss those of real films by about 2 eV either way. Silica's is 9.9 eV against a measured 8.9 (Afanas'ev and Stesmans, 2000).", "The quick quench leaves defects in some films, such as molecules of water, or silicon with under four anions."], "this_stack": {"electron_barrier_ev": 1.182, "hole_barrier_ev": 1.392, "r2scan_gap_at_one_k_point_ev": 1.455}, "mean_of_all_stacks": {"electron_barrier_ev": 0.998, "hole_barrier_ev": 1.577, "percent_with_a_gap": 100.0}, "partly_crystallised": false, "strongest_bragg_peak_of_the_cations": 0.251, "closest_pair_across_without_hydrogen": {"atoms": "Te–O", "angstrom": 3.04}, "hydrogens_on_no_anion": 0, "oxygens_with_two_or_more_hydrogens": 0, "quench_ps": 15.9, "structure_from_learned_potential": {"lattice_angstrom": [[12.271, 0.0, 0.0], [-6.135, 10.627, 0.0], [0.0, 0.0, 25.852]], "sites_fractional": [["Mo", 0.1567, 0.6462, 0.0691], ["Te", 0.8283, 0.3151, 0.0003], ["Te", 0.8248, 0.3127, 0.1371], ["Mo", 0.3246, 0.9811, 0.0696], ["Te", 0.9921, 0.6475, 0.9986], ["Te", 0.9906, 0.6468, 0.1386], ["Mo", 0.1582, 0.1477, 0.0697], ["Te", 0.8269, 0.8134, 0.9979], ["Te", 0.8249, 0.8128, 0.1377], ["Mo", 0.3254, 0.4816, 0.0682], ["Te", 0.9935, 0.1474, 0.999], ["Te", 0.9913, 0.1463, 0.1388], ["Mo", 0.4915, 0.8126, 0.068], ["Te", 0.1582, 0.4813, 0.9989], ["Te", 0.1591, 0.4805, 0.1386], ["Mo", 0.4907, 0.3136, 0.0677], ["Te", 0.1581, 0.9818, 0.0001], ["Te", 0.1574, 0.9804, 0.1393], ["Mo", 0.6593, 0.6485, 0.0672], ["Te", 0.3235, 0.3136, 0.999], ["Te", 0.326, 0.3152, 0.1384], ["Mo", 0.8271, 0.98, 0.0681], ["Te", 0.4921, 0.6471, 0.9979], ["Te", 0.4931, 0.647, 0.1371], ["Mo", 0.6573, 0.1467, 0.0676], ["Te", 0.3251, 0.8132, 0.0005], ["Te", 0.3236, 0.8132, 0.1377], ["Mo", 0.8254, 0.4817, 0.0683], ["Te", 0.489, 0.1449, 0.9988], ["Te", 0.4928, 0.1495, 0.1374], ["Mo", 0.9918, 0.8134, 0.0689], ["Te", 0.6589, 0.4799, 0.9981], ["Te", 0.6563, 0.4812, 0.1364], ["Mo", 0.9939, 0.3135, 0.069], ["Te", 0.6596, 0.9797, 0.9991], ["Te", 0.6581, 0.9796, 0.136], ["O", 0.7344, 0.4412, 0.8203], ["Zn", 0.1509, 0.6553, 0.6657], ["Ti", 0.2905, 0.854, 0.4348], ["Zn", 0.1494, 0.1339, 0.3233], ["O", 0.4746, 0.8111, 0.2475], ["Zn", 0.5069, 0.747, 0.4687], ["O", 0.8735, 0.872, 0.7947], ["Zn", 0.0859, 0.3546, 0.3184], ["O", 0.0442, 0.6133, 0.5219], ["Zn", 0.5715, 0.3555, 0.3727], ["Ti", 0.7053, 0.1545, 0.8716], ["N", 0.474, 0.5938, 0.4362], ["Zn", 0.3508, 0.1569, 0.4291], ["Zn", 0.8238, 0.9334, 0.4797], ["Ti", 0.7146, 0.774, 0.8248], ["O", 0.6632, 0.6273, 0.8626], ["Ti", 0.9142, 0.5409, 0.8125], ["Zn", 0.154, 0.5232, 0.7766], ["Ti", 0.2901, 0.0916, 0.7744], ["O", 0.7516, 0.0783, 0.25], ["Zn", 0.1092, 0.7699, 0.7558], ["Zn", 0.3696, 0.5268, 0.5561], ["Zn", 0.2532, 0.7535, 0.8525], ["Ti", 0.6625, 0.2967, 0.4739], ["O", 0.555, 0.0038, 0.8795], ["Ti", 0.9248, 0.3582, 0.6487], ["Zn", 0.4066, 0.018, 0.871], ["O", 0.3788, 0.3601, 0.6955], ["Zn", 0.2264, 0.4483, 0.6807], ["O", 0.609, 0.2836, 0.7204], ["Zn", 0.1543, 0.0365, 0.5634], ["O", 0.0593, 0.2286, 0.5122], ["O", 0.1724, 0.0948, 0.3986], ["O", 0.754, 0.2099, 0.4973], ["O", 0.13, 0.798, 0.6824], ["O", 0.1335, 0.7851, 0.2697], ["Zn", 0.1007, 0.9145, 0.2633], ["Zn", 0.0684, 0.7818, 0.5279], ["Zn", 0.6873, 0.1768, 0.7054], ["O", 0.6782, 0.6331, 0.7625], ["O", 0.4287, 0.1286, 0.8153], ["Ti", 0.0464, 0.9036, 0.4188], ["O", 0.1986, 0.6794, 0.4195], ["Zn", 0.7895, 0.6413, 0.4898], ["N", 0.2394, 0.8879, 0.8854], ["O", 0.1228, 0.2668, 0.699], ["O", 0.5859, 0.9981, 0.7172], ["Zn", 0.7891, 0.0894, 0.606], ["O", 0.5131, 0.7192, 0.3458], ["Zn", 0.6552, 0.0306, 0.5004], ["O", 0.9381, 0.6065, 0.7493], ["Zn", 0.6036, 0.2161, 0.5952], ["Zn", 0.3091, 0.8328, 0.2613], ["N", 0.29, 0.5057, 0.7521], ["Zn", 0.207, 0.8574, 0.6126], ["O", 0.627, 0.5049, 0.6666], ["O", 0.48, 0.4502, 0.3545], ["O", 0.2834, 0.7276, 0.3227], ["Zn", 0.6193, 0.8963, 0.3789], ["Zn", 0.8076, 0.1354, 0.3227], ["O", 0.2283, 0.4996, 0.3747], ["Ti", 0.6565, 0.8128, 0.5674], ["O", 0.9377, 0.8278, 0.3665], ["O", 0.4883, 0.9557, 0.5311], ["O", 0.7197, 0.1974, 0.805], ["O", 0.0329, 0.0098, 0.8654], ["O", 0.7907, 0.4715, 0.2456], ["O", 0.4752, 0.3927, 0.8016], ["O", 0.4936, 0.7195, 0.5435], ["O", 0.7872, 0.5936, 0.5638], ["O", 0.2561, 0.3332, 0.4418], ["Zn", 0.4469, 0.6506, 0.758], ["O", 0.3764, 0.7187, 0.8849], ["Ti", 0.6298, 0.5114, 0.8124], ["Zn", 0.3162, 0.3643, 0.7677], ["Zn", 0.842, 0.4168, 0.3057], ["Ti", 0.1449, 0.168, 0.4686], ["N", 0.464, 0.4457, 0.5453], ["O", 0.7536, 0.7758, 0.5199], ["O", 0.4791, 0.3029, 0.2558], ["O", 0.7215, 0.4724, 0.3343], ["O", 0.2066, 0.1892, 0.6036], ["O", 0.0007, 0.4046, 0.4493], ["O", 0.9572, 0.6045, 0.3742], ["O", 0.2434, 0.8701, 0.4985], ["Zn", 0.9018, 0.2676, 0.7869], ["Ti", 0.4993, 0.3203, 0.684], ["O", 0.2245, 0.4624, 0.6044], ["O", 0.5787, 0.8844, 0.6181], ["O", 0.804, 0.0005, 0.6742], ["Zn", 0.5511, 0.8474, 0.8684], ["O", 0.4524, 0.1776, 0.3513], ["O", 0.4322, 0.0164, 0.2577], ["Ti", 0.8442, 0.8795, 0.3152], ["O", 0.9913, 0.4411, 0.812], ["O", 0.6668, 0.9115, 0.4514], ["O", 0.9953, 0.9787, 0.284], ["N", 0.9159, 0.3175, 0.3276], ["O", 0.3404, 0.1358, 0.7095], ["Zn", 0.597, 0.2569, 0.7936], ["O", 0.7299, 0.8448, 0.2567], ["Zn", 0.4606, 0.442, 0.4707], ["O", 0.3288, 0.0175, 0.5853], ["Zn", 0.8875, 0.0322, 0.8804], ["N", 0.2604, 0.1372, 0.5032], ["Ti", 0.8176, 0.632, 0.3669], ["O", 0.2452, 0.5512, 0.5092], ["O", 0.4277, 0.82, 0.4195], ["N", 0.8768, 0.2569, 0.7117], ["O", 0.8507, 0.1619, 0.8869], ["O", 0.2438, 0.0795, 0.2787], ["O", 0.419, 0.038, 0.4402], ["Zn", 0.3702, 0.3892, 0.2689], ["Zn", 0.3675, 0.2693, 0.5618], ["Zn", 0.0223, 0.877, 0.6674], ["N", 0.2094, 0.3081, 0.3047], ["O", 0.6199, 0.0336, 0.3421], ["Zn", 0.545, 0.102, 0.3851], ["O", 0.8512, 0.458, 0.6363], ["Zn", 0.9351, 0.2894, 0.5107], ["Zn", 0.8781, 0.499, 0.5584], ["N", 0.2405, 0.7137, 0.5999], ["Ti", 0.6342, 0.9053, 0.685], ["O", 0.0371, 0.0181, 0.7075], ["Ti", 0.954, 0.1592, 0.6987], ["O", 0.9507, 0.1245, 0.7787], ["O", 0.7811, 0.4508, 0.4887], ["O", 0.5203, 0.5416, 0.2494], ["Ti", 0.3324, 0.6714, 0.3755], ["O", 0.7297, 0.8789, 0.8793], ["Zn", 0.6128, 0.5105, 0.5847], ["O", 0.5384, 0.201, 0.5264], ["Ti", 0.0173, 0.0211, 0.7781], ["Zn", 0.2203, 0.1867, 0.6776], ["Zn", 0.4154, 0.8145, 0.5817], ["O", 0.7145, 0.6083, 0.4206], ["O", 0.9843, 0.4087, 0.5714], ["Zn", 0.6337, 0.4761, 0.263], ["O", 0.9779, 0.6763, 0.8526], ["O", 0.7278, 0.2003, 0.6267], ["Zn", 0.2993, 0.3798, 0.3701], ["O", 0.9735, 0.7684, 0.4644], ["O", 0.6919, 0.7334, 0.6179], ["O", 0.496, 0.2764, 0.6181], ["Zn", 0.8533, 0.5701, 0.6843], ["Ti", 0.396, 0.034, 0.5224], ["Zn", 0.0775, 0.8577, 0.8572], ["O", 0.7625, 0.9862, 0.5475], ["O", 0.0715, 0.4846, 0.6808], ["Zn", 0.1171, 0.7272, 0.3418], ["Zn", 0.5544, 0.7039, 0.2708], ["O", 0.2034, 0.6997, 0.7852], ["Ti", 0.4087, 0.146, 0.2827], ["Zn", 0.5737, 0.9945, 0.2692], ["Ti", 0.5666, 0.61, 0.3808], ["O", 0.6703, 0.2718, 0.9009], ["O", 0.5167, 0.3207, 0.4446], ["O", 0.8533, 0.7289, 0.6801], ["O", 0.1411, 0.9337, 0.7851], ["O", 0.5767, 0.7347, 0.7032], ["Zn", 0.873, 0.3269, 0.3991], ["O", 0.5691, 0.771, 0.8041], ["Ti", 0.1518, 0.5597, 0.5607], ["O", 0.7311, 0.698, 0.3274], ["O", 0.6928, 0.2689, 0.4049], ["O", 0.1807, 0.8783, 0.3926], ["O", 0.8101, 0.9828, 0.3501], ["N", 0.0454, 0.8692, 0.5883], ["Zn", 0.023, 0.579, 0.4458], ["Zn", 0.1784, 0.4432, 0.4489], ["Zn", 0.8624, 0.768, 0.586], ["Zn", 0.1177, 0.2787, 0.5851], ["Ti", 0.6834, 0.6651, 0.6891], ["O", 0.9619, 0.2196, 0.6256], ["O", 0.2077, 0.1755, 0.7896], ["O", 0.9917, 0.0002, 0.4595], ["H", 0.486, 0.8143, 0.2104], ["H", 0.7807, 0.1464, 0.2255], ["H", 0.8104, 0.4534, 0.2118], ["H", 0.7415, 0.9241, 0.243], ["H", 0.2312, 0.8689, 0.9239], ["H", 0.111, 0.0828, 0.8757], ["H", 0.7027, 0.3533, 0.8845], ["H", 0.3664, 0.6387, 0.8748]]}, "structure_after_r2scan": {"lattice_angstrom": [[12.271, 0.0, 0.0], [-6.135, 10.627, 0.0], [0.0, 0.0, 25.852]], "sites_fractional": [["Mo", 0.1164, 0.5982, 0.0678], ["Te", 0.792, 0.2669, 0.9983], ["Te", 0.7872, 0.2667, 0.1347], ["Mo", 0.2888, 0.9369, 0.0674], ["Te", 0.9544, 0.6001, 0.996], ["Te", 0.9527, 0.5997, 0.1375], ["Mo", 0.1192, 0.1021, 0.0676], ["Te", 0.7898, 0.7679, 0.9959], ["Te", 0.7876, 0.766, 0.1365], ["Mo", 0.2896, 0.4364, 0.0667], ["Te", 0.9556, 0.101, 0.9963], ["Te", 0.9546, 0.099, 0.1385], ["Mo", 0.4528, 0.7642, 0.0665], ["Te", 0.12, 0.4331, 0.9977], ["Te", 0.1221, 0.4336, 0.1372], ["Mo", 0.4532, 0.2672, 0.0654], ["Te", 0.1189, 0.9343, 0.9989], ["Te", 0.1194, 0.9335, 0.1367], ["Mo", 0.62, 0.6043, 0.0658], ["Te", 0.2854, 0.2674, 0.9969], ["Te", 0.2892, 0.2693, 0.1364], ["Mo", 0.7929, 0.9347, 0.0665], ["Te", 0.4534, 0.6011, 0.9955], ["Te", 0.4548, 0.6017, 0.1368], ["Mo", 0.6192, 0.1007, 0.0655], ["Te", 0.2851, 0.765, 0.9996], ["Te", 0.2859, 0.7676, 0.1362], ["Mo", 0.7894, 0.4363, 0.066], ["Te", 0.4536, 0.1009, 0.9959], ["Te", 0.456, 0.1045, 0.1358], ["Mo", 0.9526, 0.7635, 0.067], ["Te", 0.6215, 0.4372, 0.9967], ["Te", 0.6192, 0.4361, 0.1339], ["Mo", 0.9567, 0.2642, 0.0678], ["Te", 0.6219, 0.9313, 0.9977], ["Te", 0.6226, 0.9344, 0.1335], ["O", 0.7582, 0.475, 0.8257], ["Zn", 0.1714, 0.6633, 0.6675], ["Ti", 0.2973, 0.8614, 0.435], ["Zn", 0.1518, 0.1364, 0.3236], ["O", 0.4702, 0.8074, 0.2478], ["Zn", 0.5135, 0.7561, 0.4702], ["O", 0.886, 0.8704, 0.7912], ["Zn", 0.0867, 0.3553, 0.3182], ["O", 0.0511, 0.6194, 0.5232], ["Zn", 0.5793, 0.3624, 0.3734], ["Ti", 0.7114, 0.183, 0.8665], ["N", 0.4795, 0.6023, 0.4372], ["Zn", 0.3556, 0.1633, 0.4307], ["Zn", 0.8321, 0.9446, 0.4808], ["Ti", 0.7269, 0.7924, 0.8225], ["O", 0.664, 0.6466, 0.8623], ["Ti", 0.9356, 0.5695, 0.8179], ["Zn", 0.1668, 0.5355, 0.7778], ["Ti", 0.3011, 0.1011, 0.7738], ["O", 0.7479, 0.0761, 0.2492], ["Zn", 0.1311, 0.7877, 0.7555], ["Zn", 0.377, 0.5367, 0.5579], ["Zn", 0.2767, 0.7746, 0.8496], ["Ti", 0.6694, 0.3047, 0.4745], ["O", 0.5751, 0.0277, 0.8798], ["Ti", 0.9328, 0.3703, 0.6521], ["Zn", 0.4226, 0.0368, 0.8761], ["O", 0.3797, 0.3679, 0.6953], ["Zn", 0.2394, 0.4527, 0.6832], ["O", 0.6181, 0.3045, 0.7191], ["Zn", 0.1635, 0.0433, 0.5647], ["O", 0.0651, 0.2353, 0.5145], ["O", 0.1797, 0.1, 0.3989], ["O", 0.7623, 0.22, 0.4975], ["O", 0.1395, 0.8009, 0.6816], ["O", 0.1322, 0.7859, 0.2693], ["Zn", 0.1008, 0.9165, 0.2636], ["Zn", 0.0752, 0.7882, 0.5274], ["Zn", 0.6919, 0.1916, 0.7109], ["O", 0.687, 0.6453, 0.7624], ["O", 0.4304, 0.1345, 0.8177], ["Ti", 0.0527, 0.9121, 0.4188], ["O", 0.2085, 0.6849, 0.423], ["Zn", 0.7939, 0.6496, 0.4904], ["N", 0.2577, 0.9013, 0.8867], ["O", 0.1271, 0.2721, 0.7038], ["O", 0.5921, 0.0094, 0.7182], ["Zn", 0.7966, 0.1018, 0.6089], ["O", 0.5166, 0.7235, 0.3465], ["Zn", 0.6642, 0.0416, 0.5015], ["O", 0.9578, 0.6337, 0.7545], ["Zn", 0.6111, 0.2248, 0.5966], ["Zn", 0.3083, 0.8338, 0.2621], ["N", 0.3032, 0.5155, 0.7551], ["Zn", 0.2151, 0.8618, 0.6116], ["O", 0.6247, 0.5175, 0.6643], ["O", 0.4838, 0.4542, 0.3553], ["O", 0.2839, 0.7334, 0.3244], ["Zn", 0.6229, 0.9021, 0.3807], ["Zn", 0.8086, 0.1371, 0.3221], ["O", 0.2345, 0.5057, 0.3751], ["Ti", 0.6676, 0.8271, 0.5682], ["O", 0.9421, 0.8323, 0.3663], ["O", 0.4953, 0.9617, 0.5308], ["O", 0.706, 0.222, 0.8011], ["O", 0.047, 0.0247, 0.8623], ["O", 0.7738, 0.448, 0.2431], ["O", 0.4987, 0.3942, 0.7999], ["O", 0.5033, 0.7292, 0.5453], ["O", 0.7918, 0.6022, 0.5642], ["O", 0.2596, 0.3386, 0.4421], ["Zn", 0.4583, 0.6645, 0.7586], ["O", 0.4019, 0.7407, 0.8826], ["Ti", 0.6458, 0.5314, 0.8139], ["Zn", 0.3252, 0.3704, 0.7687], ["Zn", 0.8377, 0.4115, 0.3044], ["Ti", 0.15, 0.176, 0.47], ["N", 0.4682, 0.4529, 0.5454], ["O", 0.76, 0.786, 0.52], ["O", 0.4745, 0.3018, 0.2539], ["O", 0.7289, 0.4802, 0.3337], ["O", 0.2109, 0.1952, 0.6051], ["O", 0.0069, 0.4106, 0.4496], ["O", 0.9631, 0.6128, 0.3769], ["O", 0.2504, 0.8794, 0.4987], ["Zn", 0.9068, 0.2914, 0.7935], ["Ti", 0.5037, 0.3319, 0.6825], ["O", 0.2313, 0.4693, 0.6069], ["O", 0.591, 0.9012, 0.6189], ["O", 0.8128, 0.0147, 0.6785], ["Zn", 0.5749, 0.874, 0.8662], ["O", 0.4622, 0.1859, 0.3498], ["O", 0.4328, 0.0161, 0.2576], ["Ti", 0.8464, 0.8828, 0.3158], ["O", 0.0085, 0.4669, 0.8152], ["O", 0.674, 0.9209, 0.453], ["O", 0.9972, 0.9829, 0.2843], ["N", 0.9174, 0.3194, 0.3275], ["O", 0.3563, 0.1499, 0.7093], ["Zn", 0.582, 0.2815, 0.7921], ["O", 0.7315, 0.8471, 0.2568], ["Zn", 0.4665, 0.4498, 0.4712], ["O", 0.3364, 0.0249, 0.5857], ["Zn", 0.9041, 0.0684, 0.8568], ["N", 0.265, 0.1437, 0.5038], ["Ti", 0.8242, 0.6389, 0.368], ["O", 0.2497, 0.5544, 0.5108], ["O", 0.4359, 0.8285, 0.419], ["N", 0.8836, 0.2731, 0.7181], ["O", 0.8699, 0.2034, 0.8658], ["O", 0.245, 0.0785, 0.2803], ["O", 0.4251, 0.0455, 0.4405], ["Zn", 0.3727, 0.3917, 0.2699], ["Zn", 0.3703, 0.2763, 0.5616], ["Zn", 0.0309, 0.8784, 0.6653], ["N", 0.2117, 0.3112, 0.3052], ["O", 0.6226, 0.0373, 0.342], ["Zn", 0.551, 0.109, 0.3853], ["O", 0.8661, 0.4757, 0.6387], ["Zn", 0.9431, 0.2992, 0.5122], ["Zn", 0.8842, 0.508, 0.5601], ["N", 0.2521, 0.7208, 0.6005], ["Ti", 0.6416, 0.917, 0.6867], ["O", 0.0623, 0.0211, 0.7069], ["Ti", 0.9564, 0.1743, 0.7044], ["O", 0.9584, 0.1183, 0.7803], ["O", 0.7882, 0.4583, 0.4899], ["O", 0.5232, 0.5438, 0.2499], ["Ti", 0.337, 0.6774, 0.3761], ["O", 0.7551, 0.9108, 0.8726], ["Zn", 0.6168, 0.5127, 0.5843], ["O", 0.5467, 0.2072, 0.5271], ["Ti", 0.0303, 0.0169, 0.7757], ["Zn", 0.2228, 0.1905, 0.679], ["Zn", 0.4262, 0.8235, 0.583], ["O", 0.7186, 0.6129, 0.4212], ["O", 0.9909, 0.4164, 0.5735], ["Zn", 0.6308, 0.4727, 0.2643], ["O", 0.0004, 0.7011, 0.8599], ["O", 0.7372, 0.215, 0.6301], ["Zn", 0.3021, 0.3835, 0.3704], ["O", 0.9786, 0.7778, 0.4646], ["O", 0.7142, 0.7611, 0.6201], ["O", 0.5032, 0.2881, 0.6168], ["Zn", 0.8797, 0.5894, 0.6883], ["Ti", 0.4042, 0.0407, 0.523], ["Zn", 0.0979, 0.8822, 0.8622], ["O", 0.7733, 0.0005, 0.5492], ["O", 0.0811, 0.4927, 0.6837], ["Zn", 0.1194, 0.7315, 0.3419], ["Zn", 0.5573, 0.7058, 0.272], ["O", 0.2249, 0.7159, 0.7831], ["Ti", 0.4106, 0.1471, 0.2825], ["Zn", 0.5719, 0.9908, 0.27], ["Ti", 0.5703, 0.6141, 0.3818], ["O", 0.6697, 0.2918, 0.9], ["O", 0.5223, 0.3271, 0.445], ["O", 0.8617, 0.7353, 0.6811], ["O", 0.1541, 0.9433, 0.7868], ["O", 0.5823, 0.7429, 0.7017], ["Zn", 0.8788, 0.3332, 0.3995], ["O", 0.5866, 0.7963, 0.8001], ["Ti", 0.1588, 0.5655, 0.5624], ["O", 0.734, 0.702, 0.328], ["O", 0.6984, 0.2764, 0.405], ["O", 0.185, 0.881, 0.3928], ["O", 0.8112, 0.9849, 0.351], ["N", 0.0535, 0.8748, 0.5878], ["Zn", 0.0308, 0.5856, 0.4472], ["Zn", 0.1859, 0.4525, 0.4492], ["Zn", 0.871, 0.7779, 0.585], ["Zn", 0.1222, 0.2856, 0.5878], ["Ti", 0.6917, 0.6766, 0.6878], ["O", 0.9689, 0.2327, 0.6307], ["O", 0.2229, 0.1872, 0.7904], ["O", 0.9968, 0.0102, 0.4575], ["H", 0.4803, 0.8108, 0.2106], ["H", 0.7766, 0.1421, 0.2236], ["H", 0.7701, 0.405, 0.2114], ["H", 0.7416, 0.9258, 0.243], ["H", 0.2476, 0.8703, 0.9237], ["H", 0.1255, 0.1022, 0.8676], ["H", 0.7075, 0.3755, 0.8846], ["H", 0.3951, 0.6628, 0.8709]]}, "definitions": "The barrier for holes is the channel's valence edge less the insulator's, and that for electrons is the insulator's conduction edge less the channel's. By our own rule, the glass's valence edge passes over one filled level for every 20 anions, which in oxides usually puts it 0.2 to 0.7 eV under the highest, and with nitrogen can put it further. Its conduction edge passes over up to as many empty levels that are spread over fewer than ten atoms.", "run_times": ["r²SCAN and HSE06 on the channel in our DFT code, 2 runs (3 to 12 atoms): 17 to 235 s each on 16 vCPUs (AMD EPYC, Intel Xeon).", "melt, quench and vibrations of the glass with PET-MAD, 6 runs (127 atoms): 1,674 to 3,552 s each on 4 vCPUs (AMD EPYC, Intel Xeon).", "r²SCAN relaxation of the glass in our DFT code, 6 runs (127 atoms): 300 to 844 s each on 16 vCPUs (AMD EPYC, Intel Xeon).", "levels of the glass in our DFT code, once with HSE06 and twice with dielectric-dependent PBE0, 6 runs (127 atoms): 489 to 1,199 s each on 16 vCPUs (AMD EPYC, Intel Xeon).", "melt and quench of the film with PET-MAD, 16 runs (184 atoms): 2,825 to 3,711 s each on 4 vCPUs (AMD EPYC).", "relaxation of the sheet on the film with PET-MAD and D3, 16 runs (220 atoms): 609 to 1,200 s each on 4 vCPUs (AMD EPYC).", "r²SCAN+rVV10 relaxation of the stack in our DFT code, 16 runs (220 atoms): 137 to 630 s each on 16 vCPUs (AMD EPYC, Intel Xeon)."]}